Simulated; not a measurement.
{"formula": "Gd3AlO6", "space_group": "Cmc2_1", "property": "lattice thermal conductivity", "of": {"temperature_K": 600}, "method": {"name": "the phonons' Boltzmann equation with three-phonon, four-phonon and isotope scattering but none by spins, and wave-like tunnelling between branches, on forces from r²SCAN", "program": "The DFT code, phono3py 4.13 and FourPhonon 1.3, with our own scripts for the force constants", "known_error": "In our test of r²SCAN near 300 K on 7 crystals with such strongly damped phonons, it was typically a factor of 1.4 from the measured value, and mostly too low. None of those was a metal or a magnet, or held hydrogen."}, "notes": ["The crystal is taken as perfectly ordered, and any mixing of its elements on one kind of site, as in a solid solution, would usually lower the conductivity, and greatly if their masses differ widely.", "The conductivity is a mean over directions, for the perfect lattice as it is at 0 K, whether or not that survives to this temperature.", "The force constants were fitted to the forces in 70 randomly displaced supercells, with Born charges found by perturbation theory with PBEsol, on the crystal as relaxed in that.", "The forces are those of the ferrimagnetic state that was calculated, at 0 K. Heat that the spins carry is left out, and so is their scattering of phonons. That scattering would lower the lattice's part, above all where the spins are disordered. In our test at 300 K, MnF₂, MnO and MnTe, and NiO and Fe₂O₃ with a U, came out at 0.7 to 1.4 times their measured conductivities, but Cr₂O₃ at 3.4 times.", "The strongest bonds set the cubic forces' share, which says little of a loosely held atom.", "The carriers' medians are weighted by the heat that each mode carries, and that of the free path needn't be the product of the other two. These medians follow whichever modes still carry the heat, so more scattering can raise them.", "Branches are counted from the lowest at each wavevector.", "The phonons' mesh has 270 wavevectors, and a listed mode's share of the heat is that of all its equivalent wavevectors together. The modes nearest Γ also stand for the longer waves that the mesh misses, so their shares, and those of the lowest frequencies, depend on the mesh.", "Tunnelling between branches is in the conductivity, and is left out of the shares of the heat and of the medians.", "The grains' walls are taken to scatter every phonon. The values by axis within one grain have the bulk crystal's tunnelling.", "An element's sites are numbered in the order in which the structure lists them.", "The heat capacity and the diffusivity too are the vibrations' alone.", "Wavevectors q are in the reciprocal axes of the conventional cell. After ≡ comes the shortest equivalent one.", "The remaining notes are on the crystal's structure and ground state.", "The gap in r²SCAN is typically 20 to 30% too narrow, by our tests.", "r²SCAN can choose the wrong magnetic order, or give one to a crystal that really has none."], "caution": "Some of these results are doubtful; see the notes after them.", "structure": {"cell": {"a": 8.952, "b": 11.218, "c": 5.43}, "sites": [["Gd", "4a", 0, 0.1042, 0], ["Gd", "8b", 0.1923, 0.3938, 0.0432], ["Al", "4a", 0, 0.3062, 0.5801], ["O", "4a", 0, 0.2862, 0.2572], ["O", "4a", 0, 0.454, 0.7], ["O", "8b", 0.1518, 0.2393, 0.7399], ["O", "8b", 0.16, 0.0143, 0.2737]], "relaxed_in": "r²SCAN", "starting_structure": "a calculated one from the Open Quantum Materials Database"}, "values": {"conductivity_W_per_m_K": 2.6, "conductivity_by_axis_W_per_m_K": {"a": 2.5, "b": 2.0, "c": 3.2}, "isotopically_pure_conductivity_W_per_m_K": 2.6, "conductivity_in_100_nm_grains_W_per_m_K": 2.0, "conductivity_by_axis_within_one_100_nm_grain_W_per_m_K": {"a": 1.9, "b": 1.7, "c": 2.5}, "frequency_below_which_heat_is_carried_in_100_nm_grains_cm-1": {"50%": 60, "90%": 328}, "percent_of_heat_by_the_lowest_three_branches_in_100_nm_grains": 66, "lattice_thermal_diffusivity_mm2_per_s": 0.9, "isochoric_heat_capacity_MJ_per_m3_K": 2.83, "heat_carriers": {"median_free_path_nm": 26, "median_speed_km_per_s": 2.8, "median_lifetime_ps": 7.6, "percent_of_heat_capacity_that_carries_half_the_heat": 0.44}, "frequency_below_which_heat_is_carried_cm-1": {"50%": 54, "90%": 222}, "percent_of_heat_by_frequency_cm-1": {"0 to 50": 47, "50 to 100": 33, "100 to 150": 6, "150 to 200": 3, "200 to 250": 1, "250 to 300": 1, "300 to 350": 1, "350 to 400": 3, "over 400": 4}, "percent_of_heat_by_branch": {"1": 18, "2": 30, "3": 26, "4": 4, "5": 1, "6": 1, "7 to 60": 20}, "modes_that_carry_the_most_heat": [{"branch": 3, "at": "q = (0, 0, 1/9)", "equivalent_wavevectors": 2, "frequency_cm-1": 43, "speed_km_per_s": 6.1, "lifetime_ps": 22, "percent_of_heat": 6.5}, {"branch": 3, "at": "q = (1/5, 0, 0)", "equivalent_wavevectors": 2, "frequency_cm-1": 43, "speed_km_per_s": 5.6, "lifetime_ps": 16, "percent_of_heat": 4.7}, {"branch": 2, "at": "q = (1/5, 0, 1/9)", "equivalent_wavevectors": 4, "frequency_cm-1": 34, "speed_km_per_s": 3.2, "lifetime_ps": 21, "percent_of_heat": 3.5}, {"branch": 3, "at": "q = (1/5, 0, 1/9)", "equivalent_wavevectors": 4, "frequency_cm-1": 56, "speed_km_per_s": 5.1, "lifetime_ps": 8.3, "percent_of_heat": 3.4}, {"branch": 2, "at": "q = (0, 0, 1/9)", "equivalent_wavevectors": 2, "frequency_cm-1": 20, "speed_km_per_s": 2.9, "lifetime_ps": 48, "percent_of_heat": 3.3}, {"branch": 3, "at": "q = (0, 1/3, 1/9)", "equivalent_wavevectors": 4, "frequency_cm-1": 66, "speed_km_per_s": 5.0, "lifetime_ps": 6.3, "percent_of_heat": 3.2}, {"branch": 2, "at": "q = (1/5, 1/3, 0)", "equivalent_wavevectors": 4, "frequency_cm-1": 39, "speed_km_per_s": 3.1, "lifetime_ps": 16, "percent_of_heat": 3.0}, {"branch": 3, "at": "q = (0, 1/3, 0)", "equivalent_wavevectors": 2, "frequency_cm-1": 56, "speed_km_per_s": 5.4, "lifetime_ps": 7.7, "percent_of_heat": 2.9}], "heat_capacity_weighted_anharmonic_linewidth_percent_of_frequency": 4.3, "cubic_forces_at_classical_thermal_displacements_percent_of_harmonic": 22, "four_phonon_percent_of_heat_carrying_phonons_scattering": 12, "tunnelling_percent_of_conductivity": 21}, "ground_state": {"method": "r²SCAN", "program": "dft", "energy_above_hull_meV_per_atom": 12, "magnetic_order": "ferrimagnetic", "kind_of_order_is_decided_in_this_method": false}, "notes_on_the_results": {"notes": ["The conductivity would be 11% higher without four-phonon scattering, and unchanged in the relaxation-time approximation.", "Our own correction for the longest sound waves, which phono3py's mesh samples poorly, gives 14% of the conductivity.", "Tunnelling isn't calculated again for the mean values without four-phonon scattering, with one isotope of each element and in grains, but is held at 0.54 W/(m K).", "By the fitted force constants, the lowest optical mode at Γ is 73 cm⁻¹, with 91% of its kinetic energy on Gd (67% on Gd2 and 24% on Gd1); and the lowest mode of the waves that double the cell, at the zone-boundary point q = (1, 0, 0) ≡ (0, 1, 0), is 59 cm⁻¹, with 88% of its kinetic energy on Gd (86% on Gd2).", "At 600 K its phonons are strongly damped. Heat then also shifts their frequencies, which is left out, and can change the value by a third or more.", "A separate calculation of its harmonic spectrum, by frozen waves, found no imaginary mode at its own wavevectors.", "The remaining notes are on the crystal's structure and ground state.", "The magnetic order is undecided, since the lowest states are too close to rank with confidence.", "The gap depends on the order: in r²SCAN and on the same k-points, another state, with opposed spins and no net moment, has a gap that is 0.08 eV wider."]}, "run_times": {"this_property": ["Drawing of randomly displaced supercells: 3 s on 4 vCPUs (Intel Xeon).", "r²SCAN single point, 49 runs (spin-polarised): from 19 s (60 atoms, 4 k-points) to 2.6 min (100 atoms, 2×2×2 k-mesh) on 16 vCPUs, summing to 38 min.", "r²SCAN single point, 7 runs (spin-polarised): from 3 s (80 atoms, 4 k-points) to 5 s (100 atoms, 2×2×2 k-mesh) on one H100 GPU, summing to 28 s.", "r²SCAN single point, 18 runs (spin-polarised): from 44 s (60 atoms, 4 k-points) to 6.5 min (80 atoms, 4 k-points) on 4 vCPUs, summing to 35 min.", "PBEsol single point (20 atoms, 48 k-points, spin-polarised): 19 s on 4 vCPUs (AMD EPYC).", "PBEsol single point (20 atoms, 180 k-points, spin-polarised): 19 s on 16 vCPUs (AMD EPYC).", "PBEsol relaxation (20 atoms, 48 k-points, spin-polarised, 7 steps): 14 s on 16 vCPUs (AMD EPYC).", "PBEsol single point with band energies, 2 runs (20 atoms, 180 k-points, spin-polarised): 28 s (bands at 23 k-points) and 33 s (bands at 67 k-points) on 16 vCPUs (AMD EPYC).", "PBEsol DFPT permittivity and Born charges with their ground state (20 atoms, 48 k-points, 96-point k-mesh for the field's response in a reduced basis, spin-polarised): 2.9 min on 16 vCPUs (AMD EPYC).", "phono3py and FourPhonon, phonon Boltzmann transport with three-phonon scattering and randomly sampled four-phonon processes, after a fit of force constants to given forces (20 atoms, 270 three-phonon q-points): 7.8 min on 16 vCPUs (Intel Xeon).", "Together these used 16 vCPU-hours and 28 s of an H100."]}}